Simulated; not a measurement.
{"formula": "TiO2", "space_group": "P4_2/mnm", "property": "the elastic constants, and the bulk, shear and Young's moduli, in a hybrid", "method": {"name": "small strains in a hybrid, starting from the crystal as relaxed in HSEsol", "program": "dft", "run_in": "HSEsol", "as_run": ["The DFT code strained the relaxed crystal in HSEsol. Its stresses are corrected for a coarse k-mesh by runs of r²SCAN."], "in_general": "The crystal is strained slightly along each independent direction, in the hybrid that relaxed it and its own magnetic order. Each cell's atoms are relaxed on a coarse k-mesh, and r²SCAN's change of stress on a fine one corrects for that, except in a magnetic or correlated insulator, or where a strain nearly closes r²SCAN's gap. The moduli are Hill's means at 0 K. The DFT code relaxes the crystal and each strained cell's atoms, and gives the stresses. Our own scripts combine them and fit the constants."}, "notes": ["The DFT code strained the relaxed crystal in HSEsol. Its stresses are corrected for a coarse k-mesh by runs of r²SCAN."], "structure": {"cell": {"a": 4.547, "c": 2.928}, "sites": [["Ti", "2a", 0, 0, 0], ["O", "4f", 0.3049, 0.3049, 0]], "relaxed_in": "HSEsol", "starting_structure": "a measured one from the Crystallography Open Database"}, "values": {"bulk_modulus_in_GPa": 256, "shear_modulus_in_GPa": 129, "Young's_modulus_in_GPa": 331}, "notes_on_the_results": {"notes": ["Elastic constants in GPa (atoms relaxed under strains of about 1%, x along a and y in the plane of a and b): C₁₁ = 317, C₁₂ = 215, C₁₃ = 182, C₃₃ = 561, C₄₄ = 136, C₆₆ = 256.", "A polycrystal, by Hill's mean: bulk modulus 256 GPa, shear modulus 129 GPa, Young's modulus 331 GPa, Poisson's ratio 0.28.", "Held at the hybrid's lattice and not its own, and with its atoms relaxed, r²SCAN gives a bulk modulus of 270 GPa and a shear modulus of 112 GPa."]}, "run_times": {"this_calculation": ["r²SCAN relaxation in a fixed cell for the elastic constants, 5 runs (6 atoms, 300 k-points): from 15 s (3 steps) to 43 s (5 steps) on 4 vCPUs, summing to 2.4 min.", "HSEsol relaxation in a fixed cell for the elastic constants, 4 runs (6 atoms, 108 k-points): from 52 s (4 steps) to 1.7 min (5 steps) on 16 vCPUs (AMD EPYC), summing to 5.2 min.", "r²SCAN single point for the elastic constants, 8 runs (6 atoms): from 3 s (108 k-points) to 7 s (300 k-points) on 4 vCPUs, summing to 35 s.", "Together these used 96 vCPU-minutes."]}}